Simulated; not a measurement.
{"formula": "AlMoO(PO4)2", "space_group": "P4/ncc", "property": "magnetic ground state among collinear orders", "method": {"name": "r²SCAN+U (U = 2.7 eV on Mo)", "program": "dft", "known_error": "On oxides and halides with a U in our tests, it told rightly whether a magnet has a net moment or is an antiferromagnet in 158 of 184, missed measured ordered moments by 0.3 μB on average, and gave an order to 10 of 11 that really have none."}, "notes": ["The moments are spins alone, and a site's is that within a sphere whose radius is about 0.4 of its atom's shortest bond. That holds only a third to three quarters of a 4d or 5d ion's spin.", "A label such as O1 counts that element's sites, in the structure's order.", "The gap in r²SCAN+U may be too narrow, but a U on Mo or W can also open a gap in a crystal that is really a metal.", "A U can give moments to a compound with one d electron that really has none, as it does the metal SrVO₃, and VO₂, whose ions really pair."], "caution": "Some of these results are doubtful; see the notes after them.", "structure": {"origin_choice": 2, "cell": {"a": 8.809, "c": 8.715}, "sites": [["Al", "4b", 0.75, 0.25, 0], ["Mo", "4c", 0.25, 0.25, 0.17], ["P", "8f", 0.0651, 0.9349, 0.25], ["O", "4c", 0.25, 0.25, 0.4783], ["O", "16g", 0.0849, 0.1066, 0.2257], ["O", "16g", 0.1173, 0.6519, 0.6086]], "relaxed_in": "r²SCAN+U (U = 2.7 eV on Mo)", "starting_structure": "a measured one from the Crystallography Open Database"}, "values": {"magnetic_order": "antiferromagnetic", "kind_of_order_is_decided_in_this_method": true, "net_moment_μB_per_formula_unit": 0.0, "site_moments_μB": {"Mo": [0.43, -0.43], "O1": [0.08, -0.08]}, "list_of_orders": [{"order": "the ground state's order (spins opposed in none of the Mo–Mo pairs at 4.36 Å and all at 6.38 Å)", "energy_meV_per_magnetic_atom": -1.0}, {"order": "spins opposed in all of the Mo–Mo pairs at 4.36 Å and all at 6.38 Å", "energy_meV_per_magnetic_atom": -1.0}, {"order": "spins opposed in half of the Mo–Mo pairs at 4.36 Å and half at 6.38 Å", "energy_meV_per_magnetic_atom": -0.6}, {"order": "spins opposed in none of the Mo–Mo pairs at 4.36 Å and half at 6.38 Å", "energy_meV_per_magnetic_atom": -0.5}, {"order": "parallel spins", "energy_meV_per_magnetic_atom": 0}]}, "ground_state": {"method": "r²SCAN+U", "program": "dft", "energy_above_hull_meV_per_atom": 0}, "notes_on_the_results": {"notes": ["By their coarse meshes of k-points, the list's energies can be several meV off.", "Spins are parallel out to 4.36 Å, and opposed in all of the Mo–Mo pairs at 6.38 Å and in all at 6.90 Å. The spins form alternating (100) layers, 4.4 Å apart.", "This is the lowest state found from eight collinear starts. The list's distances and energies, per Mo, are from rougher runs with fewer k-points, on the structure relaxed from parallel spins. With the full k-points, and relaxed only where that promised a gain, this state lies 1.0 meV per Mo below parallel spins. The list leaves out further states, from −0.4 up.", "The electrons with a U may settle in several states, and this is the lowest that a search found in this cell."]}}